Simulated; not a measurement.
{"formula": "Pb2ZrTiO6", "space_group": "P4mm", "property": "infrared spectrum", "method": {"name": "r²SCAN, from the harmonic vibrations at Γ and the Born charges", "program": "dft", "known_error": "In our tests of r²SCAN on 200 measured infrared and Raman lines of 41 crystals, half of the frequencies were within 1.6% and nine in ten within 7%, soft ones worst, but no intensity was compared with a measurement."}, "notes": ["Only a few kinds of bond are examined in naming a mode's motion, so it may also stretch others.", "The lines are at their harmonic, transverse frequencies. Stability away from Γ wasn't calculated. Intensities are areas, averaged over directions and for a mole of the formula as it's written. A relative one has the largest as 100, and is null where symmetry forbids the line. Brackets give the direction of the field that is absorbed. Only the main shares of the kinetic energy are given.", "r²SCAN can greatly overstate the polar distortion of a salt of Pb or Bi, and the frequencies and the static permittivity may then be well off.", "The values leave out spin–orbit coupling.", "The remaining notes are on the crystal's structure and ground state.", "The gap in r²SCAN is typically 20 to 30% too narrow, by our tests.", "With spin–orbit coupling a gap in r²SCAN is usually too narrow, so it needn't be nearer the real one than the gap without."], "values": {"infrared_active_lines": 14, "strongest_line_cm-1": 220, "its_intensity_km_per_mol": 4677, "total_intensity_km_per_mol": 14202, "highest_polar_longitudinal_frequency_cm-1": 808, "lines": [{"frequency_cm-1": 43, "symmetry": "E (⊥ c)", "relative_intensity": 0, "raman_active": true, "kinetic_energy": "Pb 93%"}, {"frequency_cm-1": 51, "symmetry": "E (⊥ c)", "relative_intensity": 41, "raman_active": true, "kinetic_energy": "O 47%, Pb 34%"}, {"frequency_cm-1": 79, "symmetry": "B1", "relative_intensity": null, "raman_active": true, "kinetic_energy": "Pb 100%"}, {"frequency_cm-1": 83, "symmetry": "A2", "relative_intensity": null, "raman_active": false, "kinetic_energy": "O 100%", "motion": "turns TiO₅ groups"}, {"frequency_cm-1": 153, "symmetry": "A1 (∥ c)", "relative_intensity": 5, "raman_active": true, "kinetic_energy": "Pb 36%, Zr 32%, O 25%"}, {"frequency_cm-1": 193, "symmetry": "E (⊥ c)", "relative_intensity": 0, "raman_active": true, "kinetic_energy": "O 88%"}, {"frequency_cm-1": 194, "symmetry": "A1 (∥ c)", "relative_intensity": 9, "raman_active": true, "kinetic_energy": "Zr 43%, Ti 30%, O 27%"}, {"frequency_cm-1": 220, "symmetry": "E (⊥ c)", "relative_intensity": 100, "raman_active": true, "kinetic_energy": "Zr 44%, O 42%"}, {"frequency_cm-1": 248, "symmetry": "E (⊥ c)", "relative_intensity": 3, "raman_active": true, "kinetic_energy": "O 99%"}, {"frequency_cm-1": 279, "symmetry": "B2", "relative_intensity": null, "raman_active": true, "kinetic_energy": "O 100%", "motion": "bends TiO₅ groups"}, {"frequency_cm-1": 292, "symmetry": "E (⊥ c)", "relative_intensity": 0, "raman_active": true, "kinetic_energy": "O 93%", "motion": "bends TiO₅ groups"}, {"frequency_cm-1": 355, "symmetry": "A1 (∥ c)", "relative_intensity": 34, "raman_active": true, "kinetic_energy": "O 62%, Ti 34%", "motion": "bends TiO₅ groups"}, {"frequency_cm-1": 376, "symmetry": "E (⊥ c)", "relative_intensity": 9, "raman_active": true, "kinetic_energy": "Ti 62%, Zr 18%, O 16%"}, {"frequency_cm-1": 449, "symmetry": "B1", "relative_intensity": null, "raman_active": true, "kinetic_energy": "O 100%", "motion": "bends TiO₅ groups"}, {"frequency_cm-1": 505, "symmetry": "B2", "relative_intensity": null, "raman_active": true, "kinetic_energy": "O 100%", "motion": "stretches Ti–O antisymmetrically"}, {"frequency_cm-1": 521, "symmetry": "E (⊥ c)", "relative_intensity": 61, "raman_active": true, "kinetic_energy": "O 97%", "motion": "stretches Ti–O antisymmetrically"}, {"frequency_cm-1": 535, "symmetry": "A1 (∥ c)", "relative_intensity": 13, "raman_active": true, "kinetic_energy": "O 94%", "motion": "stretches Zr–O"}, {"frequency_cm-1": 711, "symmetry": "A1 (∥ c)", "relative_intensity": 26, "raman_active": true, "kinetic_energy": "O 79%, Ti 21%", "motion": "stretches Ti–O antisymmetrically"}, {"frequency_cm-1": 770, "symmetry": "A1 (∥ c)", "relative_intensity": 2, "raman_active": true, "kinetic_energy": "O 99%", "motion": "stretches Ti–O symmetrically"}]}, "structure": {"cell": {"a": 5.646, "c": 4.324}, "sites": [["Pb", "2c", 0.5, 0, 0], ["Zr", "1a", 0, 0, 0.4384], ["Ti", "1b", 0.5, 0.5, 0.4486], ["O", "1a", 0, 0, 0.8948], ["O", "1b", 0.5, 0.5, 0.8516], ["O", "4d", 0.2584, 0.2584, 0.3537]], "relaxed_in": "r²SCAN", "starting_structure": "a calculated one from the Materials Project"}, "ground_state": {"method": "r²SCAN", "program": "dft", "energy_above_hull_meV_per_atom": 21, "magnetic_order": "none"}, "notes_on_the_results": {"notes": ["By symmetry, the optical modes are 2B1 + 2B2, seen in Raman spectra alone; 6A1 + 8E, seen in both Raman and infrared spectra; and A2, seen in neither.", "The Born charges, as means over directions and each element's atoms, are 3.53 for Pb, 5.77 for Zr, 5.21 for Ti and −3.01 for O. A line's dipole needn't follow from the mean Born charges, since their principal values run from −4.54 to −1.87 for O."]}, "run_times": {"this_property": ["r²SCAN DFPT Γ-point phonons, permittivity and Born charges with their ground state (10 atoms, 72 k-points, further k-points of its own for the field's response): 61 s on 4 vCPUs (Intel Xeon 6975P-C).", "r²SCAN DFPT Γ-point phonons with their ground state (10 atoms, 250 k-points): 62 s on 4 vCPUs (Intel Xeon 6975P-C).", "Together these used 8.2 vCPU-minutes."]}}